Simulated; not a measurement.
{"subject": "Diffusion of one Ir adatom at an A step (with a square microfacet) of Au(111)", "series": ["Adatoms at an A step (with a square microfacet) of Au(111), in which the adatom changes", "Ir adatoms at an A step (with a square microfacet) of metals' close-packed faces, in which the substrate's metal changes"], "substrate": "The cell has Au₈₀ and one adatom, in 11.60 × 11.96 Å at 90°, and is 24.9 Å high. It was cut from the fcc crystal (a = 4.101 Å in r²SCAN+rVV10), with close-packed rows along x, and its lowest 40 atoms are held. The slab is the vicinal (3 2 2) face, whose straight steps have no kinks and lie only four or five rows apart. The clean slab was relaxed in each semilocal method, also from one random shake, which found nothing lower by over 0.02 eV. No other reconstruction was tried, whatever the real face does.", "method": {"r²SCAN+rVV10": "Plane-wave PAW in the DFT code, with a cutoff of 570 eV (the middle of a smooth one), 3 × 3 k-points centred on Γ, Gaussian smearing of 0.15 eV extrapolated to zero, and a dipole correction. Spin is collinear, with a free moment. Each site and saddle is converged to 0.03 eV/Å on DFT's own forces, and each saddle's DFT curvature along its path is negative or nearly zero, unless a doubt says otherwise. Forces had an SCF tolerance of 1e-6 eV an atom, which is looser than the default. Each energy had the default, and the program's search for lower electronic states.", "PBEsol": "Converged in the same way at its own lattice constant (-0.4%), with a cutoff of 420 eV. Its points began at r²SCAN+rVV10's, and it had no search of its own for other sites or paths.", "RPBE": "Converged in the same way at its own lattice constant (+2.4%), with a cutoff of 420 eV. Its points began at r²SCAN+rVV10's, and it had no search of its own for other sites or paths.", "search": "The learned potential PET-MAD-S v1.6.0, corrected to this case's 47 r²SCAN+rVV10 points, proposed the structures. From 18 unlike places it found 6 sites and traced 5 paths between sites, and 2 exchanges with one surface atom, of which DFT followed the lowest if it came within about 0.6 eV of the hops. Every energy here is DFT's, but which sites a saddle joins, and the stability of each point in other directions, rest on that corrected potential.", "left_out": "The energies have no zero-point or thermal part, and no spin–orbit coupling. The cell is neutral, and the surface has no defects but those named."}, "known_errors": ["Against 5 measured barriers along steps, r²SCAN+rVV10's median error is 35% (0.27 eV), and against 10 measured Ehrlich–Schwoebel barriers it is 0.15 eV (120% of their mean size), with 0.68 eV the worst. PBEsol's are 39% and 136%, and RPBE's 30% and 98%. Always guessing the median measured value would err by 18% and 0.05 eV (44%), so both miss our marks. It was noticed afterwards that one measured descent probably counts from a trap at the step's brink. Counted so, r²SCAN+rVV10's median error falls to 0.10 eV (85%), which still misses. Real steps have kinks, at which descent can be easier. On flat faces, mostly of metals, r²SCAN+rVV10's barriers have a median error of 26% against 87 measurements, which misses our mark of 20%.", "Against 26 measured adsorption energies of metal atoms, nearly all on metals, r²SCAN+rVV10's median error is 26% (0.53 eV; always guessing the measured median gives 15%), and it binds too strongly in 21. That misses our mark of 10%.", "A harder search from other starts, begun on another potential, was made for 7 random cases of this sort (1 slower one had not ended, and may do worse). It changed none of 27 barriers by over 0.03 eV, and 1 more had a value in only one of the searches. Rearranged structures are only met by chance, and it met one over 0.1 eV below the usual search's lowest in none of those cases.", "In 4 random cases at steps, one more layer with a finer k-mesh and more vacuum changed barriers by a mean of 0.02 eV (4% of their mean size) and at most 0.05 eV, and adsorption energies by a mean of 0.01 eV (1% or less of their mean size) and at most 0.01 eV. It changed one case's Ehrlich–Schwoebel barriers by more, from +0.09 to -0.06 eV by a hop, and from -0.07 to -0.16 by exchange. Wider terraces weren't tried. "], "meanings": "An adsorption energy is from the clean slab and the free atom, and is negative where the atom binds. The terrace's hop runs along the step, between the first and second rows behind the edge's own. A barrier for descending counts from the lowest site at the brink, or from the terrace's if the brink has none. An Ehrlich–Schwoebel barrier is the descent's saddle less that of the terrace's hop. In an exchange the adatom takes the place of an atom of the edge, and pushes it out to the step's foot. Exchange on the terrace and along the foot isn't covered, though on some (100) faces it is the terrace's easier move.", "doubts": ["Some of these results are doubtful; see the notes after them."], "energies_eV": {"barrier for hopping on the terrace": {"PBEsol": 0.22}, "barrier for hopping along the step's foot": {"r²SCAN+rVV10": 0.858, "PBEsol": 0.988, "RPBE": 0.821}, "barrier for descending by a hop": {"r²SCAN+rVV10": 0.603, "PBEsol": 0.908, "RPBE": 0.649}, "barrier for descending by exchange": {"r²SCAN+rVV10": 0.007, "PBEsol": 0.002, "RPBE": 0.007}, "energy at the step's foot, from the terrace": {"RPBE": -1.064}, "adsorption energy at the step's foot": {"r²SCAN+rVV10": -4.855, "PBEsol": -5.646, "RPBE": -4.025}, "adsorption energy in the rearranged structure": {"r²SCAN+rVV10": -5.984}}, "agreement_between_methods": ["The barrier for hopping along the step's foot spans 0.167 eV among these 3 methods, or 19% of their mean size.", "The adsorption energy at the step's foot spans 1.621 eV among these 3 methods, or 33% of their mean size.", "Of descent by a hop and descent by exchange, descent by exchange is lower in r²SCAN+rVV10, PBEsol and RPBE.", "They agree on the sign of each energy that more than one of them gives."], "rates_per_second": {"about": "At 25, 100, 250 and 400 °C, for crossing one copy of that saddle from the site that its barrier counts from, by transition-state theory with no tunnelling or recrossing. Every method takes r²SCAN+rVV10's prefactors, which treat the adatom alone, on a held slab, as a quantum harmonic oscillator. The prefactors haven't been checked against measurements, and an error of 0.1 eV in a barrier changes a rate 49-fold at 25 °C and 5.6-fold at 400 °C.", "hopping on the terrace": {"prefactor": "3.1e12, 3.1e12, 3.1e12, 3.1e12 (assumed to be that for hopping along the step's foot, so these rates may be tenfold off or more)", "r²SCAN+rVV10": "2.0e9, 8.7e9, 4.7e10, 1.2e11", "PBEsol": "5.9e8, 3.3e9, 2.3e10, 7.0e10", "RPBE": "2.7e8, 1.8e9, 1.5e10, 4.9e10", "fastest_over_slowest": "7.3, 4.9, 3.1, 2.4"}, "hopping along the step's foot": {"prefactor": "3.1e12, 3.1e12, 3.1e12, 3.1e12 (from vibrations of 3.2, 3.3 and 3.5 THz at the site, and 3.1 and 3.9 THz across the saddle)", "r²SCAN+rVV10": "9.8e-3, 8.0e0, 1.7e4, 1.2e6", "PBEsol": "6.2e-5, 1.4e-1, 9.4e2, 1.2e5", "RPBE": "4.1e-2, 2.5e1, 3.8e4, 2.2e6", "fastest_over_slowest": "6.7e2, 1.8e2, 41, 18"}, "descending by a hop": {"prefactor": "2.8e12, 2.8e12, 2.8e12, 2.8e12 (from vibrations of 2.8, 2.9 and 3.7 THz at the site, and 3.0 and 3.6 THz across the saddle)", "r²SCAN+rVV10": "1.8e2, 2.0e4, 4.3e6, 8.4e7", "PBEsol": "1.2e-3, 1.5e0, 4.9e3, 4.4e5", "RPBE": "3.0e1, 4.7e3, 1.5e6, 3.8e7", "fastest_over_slowest": "1.4e5, 1.3e4, 8.7e2, 1.9e2"}, "descending by exchange": {"prefactor": "3.1e12, 3.1e12, 3.1e12, 3.1e12 (assumed to be that for hopping along the step's foot, so these rates may be tenfold off or more)", "note": "The barrier is under 3 kT from 25 °C in r²SCAN+rVV10, PBEsol and RPBE. The motion is then no longer by separate hops, and the rate is only a scale.", "r²SCAN+rVV10": "2.4e12, 2.5e12, 2.6e12, 2.7e12", "PBEsol": "2.9e12, 2.9e12, 3.0e12, 3.0e12", "RPBE": "2.4e12, 2.5e12, 2.6e12, 2.7e12", "fastest_over_slowest": "1.2, 1.2, 1.1, 1.1"}}, "sites_and_saddles_in_r²SCAN+rVV10": {"terrace site": {"nearest_neighbours_A": "2 Au at 2.54, 1 Au at 2.72, 1 Au at 2.78", "distance_beyond_the_edge's_row_A": -4.77, "height_over_the_edge's_row_A": 1.92, "most_displaced_atom_of_the_slab": "Au, by 0.27 Å", "adatom's_Bader_charge_e": 0.02, "adatom's_Hirshfeld_moment_muB": 1.21, "cell's_moment_muB": 1.06, "change_in_the_work_function_eV": -0.17, "atoms_around_the_adatom_A": "Ir 0.00 0.00 0.00; Au -1.69 -0.33 -1.86; Au 1.69 -0.32 -1.86; Au 0.00 -2.54 -0.99; Au 0.00 2.02 -1.90; Au -2.96 -2.71 -1.23; Au 2.96 -2.71 -1.23; Au -2.95 2.12 -2.18; Au 2.96 2.12 -2.18; Au 0.00 -0.11 -4.24"}, "saddle on the terrace": {"nearest_neighbours_A": "1 Au at 2.55, 1 Au at 2.57, 1 Au at 2.63", "distance_beyond_the_edge's_row_A": -3.18, "height_over_the_edge's_row_A": 1.94, "most_displaced_atom_of_the_slab": "Au, by 0.43 Å", "adatom's_Bader_charge_e": 0.06, "adatom's_Hirshfeld_moment_muB": 1.62, "cell's_moment_muB": 1.64, "change_in_the_work_function_eV": -0.22, "adatom's_rough_share_of_the_motion_along_the_path": 0.47, "atoms_around_the_adatom_A": "Ir 0.00 0.00 0.00; Au -1.32 -1.46 -1.61; Au 0.48 1.31 -2.16; Au 1.92 -1.14 -1.39; Au -2.47 1.12 -2.00; Au 0.42 -3.60 -1.24; Au 3.34 1.21 -2.08; Au 0.35 -1.05 -4.03"}, "site at the brink": {"energy_over_the_terrace_site_eV": -0.161, "nearest_neighbours_A": "2 Au at 2.54, 1 Au at 2.55", "distance_beyond_the_edge's_row_A": -0.45, "height_over_the_edge's_row_A": 1.77, "most_displaced_atom_of_the_slab": "Au, by 0.37 Å", "adatom's_Bader_charge_e": 0.04, "adatom's_Hirshfeld_moment_muB": 1.46, "cell's_moment_muB": 1.44, "change_in_the_work_function_eV": -0.17, "atoms_around_the_adatom_A": "Ir 0.00 0.00 0.00; Au -1.67 -1.08 -1.59; Au 1.67 -1.08 -1.59; Au 0.00 1.70 -1.91; Au -2.90 1.54 -1.95; Au 2.90 1.54 -1.95; Au 0.00 -0.85 -3.93"}, "saddle of the descent by a hop": {"energy_over_the_terrace_site_eV": 0.442, "nearest_neighbours_A": "2 Au at 2.54", "distance_beyond_the_edge's_row_A": 1.14, "height_over_the_edge's_row_A": 1.68, "most_displaced_atom_of_the_slab": "Au, by 0.24 Å", "adatom's_Bader_charge_e": 0.07, "adatom's_Hirshfeld_moment_muB": 1.99, "cell's_moment_muB": 2.03, "change_in_the_work_function_eV": -0.2, "adatom's_rough_share_of_the_motion_along_the_path": 0.93, "atoms_around_the_adatom_A": "Ir 0.00 0.00 0.00; Au 1.65 0.67 -1.80; Au -1.65 0.68 -1.81; Au 0.00 3.06 -2.22; Au 1.44 -1.70 -3.52; Au -1.44 -1.70 -3.52"}, "saddle of the descent by exchange": {"energy_over_the_terrace_site_eV": -0.154, "nearest_neighbours_A": "1 Au at 2.52, 1 Au at 2.54, 1 Au at 2.58", "distance_beyond_the_edge's_row_A": -0.5, "height_over_the_edge's_row_A": 1.7, "most_displaced_atom_of_the_slab": "Au, by 0.61 Å", "adatom's_Bader_charge_e": 0.03, "adatom's_Hirshfeld_moment_muB": 1.4, "cell's_moment_muB": 1.36, "change_in_the_work_function_eV": -0.14, "adatom's_rough_share_of_the_motion_along_the_path": 0.39, "atoms_around_the_adatom_A": "Ir 0.00 0.00 0.00; Au -1.50 -1.33 -1.52; Au 0.36 1.70 -1.85; Au 1.86 -0.97 -1.49; Au -2.54 1.44 -1.82; Au 0.26 -0.89 -3.84; Au 3.23 1.55 -1.88"}, "site at the step's foot": {"nearest_neighbours_A": "2 Au at 2.60, 2 Au at 2.66, 1 Au at 2.77", "distance_beyond_the_edge's_row_A": 2.26, "height_over_the_edge's_row_A": -0.26, "most_displaced_atom_of_the_slab": "Au, by 0.29 Å", "adatom's_Bader_charge_e": 0.02, "adatom's_Hirshfeld_moment_muB": 0.94, "cell's_moment_muB": 0.9, "change_in_the_work_function_eV": 0.01, "atoms_around_the_adatom_A": "Ir 0.00 0.00 0.00; Au 1.63 -0.22 -2.02; Au -1.63 -0.22 -2.02; Au 1.51 2.18 -0.09; Au -1.51 2.18 -0.09; Au 0.00 -2.50 -1.20; Au 0.00 2.20 -2.53; Au -2.92 -2.65 -1.42; Au 2.92 -2.65 -1.42"}, "saddle along the step's foot": {"energy_over_the_terrace_site_eV": -0.489, "nearest_neighbours_A": "1 Au at 2.52, 1 Au at 2.69, 2 Au at 2.70", "distance_beyond_the_edge's_row_A": 3.08, "height_over_the_edge's_row_A": -0.28, "most_displaced_atom_of_the_slab": "Au, by 0.50 Å", "adatom's_Bader_charge_e": 0.07, "adatom's_Hirshfeld_moment_muB": 1.34, "cell's_moment_muB": 1.34, "change_in_the_work_function_eV": -0.07, "adatom's_rough_share_of_the_motion_along_the_path": 0.6, "atoms_around_the_adatom_A": "Ir 0.00 0.00 0.00; Au 0.00 0.63 -2.44; Au -1.46 -1.85 -1.30; Au 1.47 -1.85 -1.30; Au 0.00 2.69 -0.24; Au -2.91 0.52 -1.88; Au 2.91 0.52 -1.88; Au -2.89 2.88 -0.29; Au 2.89 2.88 -0.29"}, "rearranged structure": {"energy_over_the_terrace_site_eV": -2.477, "nearest_neighbours_A": "1 Au at 2.64, 1 Au at 2.77, 2 Au at 2.78, 3 Au at 2.82, 1 Au at 2.83, 1 Au at 2.85, 1 Au at 3.05", "distance_beyond_the_edge's_row_A": 2.04, "height_over_the_edge's_row_A": -2.4, "most_displaced_atom_of_the_slab": "Au, by 2.33 Å, with its neighbours 1 Ir at 2.64, 1 Au at 2.71, 1 Au at 2.73, 1 Au at 2.82, 1 Au at 2.89 Å", "adatom's_Bader_charge_e": 0.03, "adatom's_Hirshfeld_moment_muB": 0.0, "change_in_the_work_function_eV": -0.03, "atoms_around_the_adatom_A": "Ir 0.00 0.00 0.00; Au -1.35 0.21 2.26; Au 1.42 0.33 -2.35; Au 1.38 -2.30 0.72; Au -0.06 -2.09 -1.83; Au 2.79 0.07 0.37; Au -1.50 0.34 -2.36; Au -1.48 -2.27 0.78; Au 1.39 2.43 -0.42; Au -1.47 2.41 -0.39; Au -3.05 0.01 0.13; Au 0.04 2.54 2.04; Au 2.86 -2.08 -1.82; Au -0.05 2.83 -2.83; Au -2.96 -2.11 -1.84"}}, "clean_surface": {"work_function_eV": {"r²SCAN+rVV10": 5.18, "PBEsol": 5.22, "RPBE": 4.96}}, "free_atom": {"moment_muB": {"r²SCAN+rVV10": 3.0, "PBEsol": 3.0, "RPBE": 3.0}}, "notes_on_the_results": {"doubts": ["The search met a structure in which the atom has gone beneath the surface, or displaced or reacted with its atoms, and which is 1.13 eV lower in r²SCAN+rVV10. So any barriers are those of a metastable adatom, and the barrier to that structure, which wasn't calculated, may be lower."]}, "run_times": ["r²SCAN+rVV10 relaxation of a bulk metal in the DFT code (1 atoms): 8 s on 8 vCPUs (AMD EPYC).", "r²SCAN+rVV10 relaxation of a clean slab (80 atoms): 955 s on 16 vCPUs (Intel Xeon).", "search for sites and paths on the learned potential PET-MAD-S v1.6.0 (81 atoms): 510 s on 8 vCPUs (Intel Xeon).", "r²SCAN+rVV10 single points that steer the search in the DFT code, 10 runs (81 atoms): 20 to 39 s each on one H100.", "search for sites and paths on the learned potential PET-MAD-S v1.6.0, corrected to the DFT points so far, 5 runs (81 atoms): 343 to 976 s each on 8 vCPUs (Intel Xeon).", "r²SCAN+rVV10 points that settle a minimum, and its search for lower states, in the DFT code, 4 runs (81 atoms): 49 to 72 s each on one H100.", "r²SCAN+rVV10 points that settle a saddle, and its search for lower states, in the DFT code, 7 runs (81 atoms): 81 to 133 s each on one H100.", "r²SCAN+rVV10 single point of a clean slab, with the search for lower states, in the DFT code (80 atoms): 52 s on one H100.", "r²SCAN+rVV10 states of a free atom in the DFT code (1 atoms): 242 s on 8 vCPUs (AMD EPYC).", "r²SCAN+rVV10 single points for the adatom's vibrations in the DFT code, 4 runs (81 atoms): 65 to 92 s each on one H100.", "PBEsol relaxation of a bulk metal in the DFT code (1 atoms): 7 s on 8 vCPUs (AMD EPYC).", "PBEsol relaxation of a clean slab, 2 runs (80 atoms): 139 to 552 s each on 16 vCPUs (Intel Xeon).", "PBEsol single point of a clean slab, with the search for lower states, in the DFT code (80 atoms): 407 s on 16 vCPUs (AMD EPYC).", "PBEsol states of a free atom in the DFT code (1 atoms): 30 s on 8 vCPUs (AMD EPYC).", "PBEsol points that settle a minimum, and its search for lower states, in the DFT code, 3 runs (81 atoms): 41 to 62 s each on one H100.", "PBEsol points that settle a saddle, and its search for lower states, in the DFT code, 5 runs (81 atoms): 57 to 75 s each on one H100.", "RPBE relaxation of a bulk metal in the DFT code (1 atoms): 7 s on 8 vCPUs (AMD EPYC).", "RPBE relaxation of a clean slab, 2 runs (80 atoms): 68 to 495 s each on 16 vCPUs (AMD EPYC, Intel Xeon).", "RPBE single point of a clean slab, with the search for lower states, in the DFT code (80 atoms): 672 s on 16 vCPUs (Intel Xeon).", "RPBE states of a free atom in the DFT code (1 atoms): 49 s on 8 vCPUs (AMD EPYC).", "RPBE points that settle a minimum, and its search for lower states, in the DFT code, 3 runs (81 atoms): 42 to 66 s each on one H100.", "RPBE points that settle a saddle, and its search for lower states, in the DFT code, 5 runs (81 atoms): 46 to 74 s each on one H100."]}